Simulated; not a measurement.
{"formula": "Mg3Sn", "space_group": "P6_3/mmc", "property": "Bader charges", "method": {"name": "r²SCAN, with Bader's analysis of the density", "program": "our DFT code", "known_error": "In our tests on over 100 crystals, our DFT code's and VASP's mean charges of an element differed by 0.01 e in the median, and by about 0.3 e at most, in perchlorates, where our DFT code's match a calculation with all the electrons."}, "notes": ["A Bader charge is not an oxidation state: in a salt it's usually smaller, and in an alloy it also counts how the atoms share the space.", "Our own script averages the atoms' charges, and gives any maximum of the density on a bond between two like atoms of a non-metal or metalloid to those atoms.", "Electrons between the atoms, as in an electride, count as an atom's unless the density has a maximum there.", "The values leave out spin–orbit coupling.", "The remaining notes are on the crystal's structure and ground state.", "A real form can lie above another if it is made at high pressure or temperature. DFT can also misrank two forms, as r²SCAN puts rutile above anatase, and hcp Co above bcc."], "caution": "The crystal's structure or ground state is in some doubt; see the notes after the results.", "values": {"mean_charges_e": {"Mg": 1.1, "Sn": -3.3}, "mean_basin_volumes_Å3": {"Mg": 11.2, "Sn": 55.0}}, "structure": {"cell": {"a": 6.28, "c": 5.194}, "sites": [["Mg", "6h", 0.8342, 0.6684, 0.25], ["Sn", "2c", "1/3", "2/3", 0.25]], "relaxed_in": "r²SCAN", "starting_structure": "a calculated one from the Materials Project"}, "ground_state": {"method": "r²SCAN", "program": "our DFT code", "energy_above_hull_meV_per_atom": 83, "magnetic_order": "none"}, "notes_on_the_results": {"notes": ["The remaining notes are on the crystal's structure and ground state.", "Another structure of this formula, one from the Materials Project in space group Pm-3m, lies 32 meV per atom below the crystal."]}, "run_times": {"this_property": ["Our DFT code, r²SCAN single point with Bader charges (8 atoms, 640 k-points): 13 s on 4 vCPUs (AMD EPYC)."]}}